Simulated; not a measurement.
{"formula": "SiSeS", "space_group": "Cmmm", "property": "point defect", "of": {"defect": "N on Se's site"}, "method": {"name": "r²SCAN+rVV10 supercell at one k-point, searched from several starting structures in PBEsol, corrected for its size, and set against HSE06's band edges", "program": "VASP 6.6.1, with our DFT code for the band edges and the permittivity, and pydefect 0.10.1 for the correction", "known_error": "Twenty-four acceptors' levels were 0.26 eV from measured ones on average, and mostly too deep, and localised holes were up to 0.8 eV too deep; formation energies were 0.5 eV off for Schottky and Frenkel pairs, nearly all in halides, and a like calculation of neutral oxygen vacancies was 0.8 eV off."}, "notes": ["Charges from +1 to −1 were calculated, in a supercell of 48 atoms whose images lie 11.0 Å apart. There, at one mean-value k-point, away from Γ, VASP relaxed eight defect structures with PBEsol, and then, with r²SCAN+rVV10, the best at each charge that the defect held. A relaxation stops, often at its first step in the second functional, once it is predicted to gain under 4 meV more in the first or 8 meV in the second, and that gain is counted. One that runs out of steps may have up to 50 meV left. The size correction (after Kumagai and Oba) uses a static permittivity of 3.8 to 8.2 by axis.", "N₂ is taken as no richer than at 1000 K and 1 bar, and all else is at 0 K.", "The remaining notes are on the crystal's structure and ground state.", "The gap in r²SCAN+rVV10 is typically 20 to 30% too narrow, by our tests."], "caution": "Some of these results are doubtful; see the notes after them.", "structure": {"cell": {"a": 9.968, "b": 8.499, "c": 3.508}, "sites": [["Si", "4g", 0.139, 0, 0], ["Se", "4h", 0.2869, 0, 0.5], ["S", "4i", 0, 0.1907, 0]], "relaxed_in": "r²SCAN+rVV10", "starting_structure": "a calculated one from the Alexandria database"}, "values": {"host_band_gap_eV": 3.04, "stable_charges": [0, -1], "further_charges_may_be_stable": true, "transition_levels": [{"charges": "0/-1", "above_valence_band_eV": 1.03, "below_conduction_band_eV": 2.01, "kind": "hole localised at the defect"}], "formation_energy_with_fermi_level_at_valence_band_top_eV": {"0": 2.5, "-1": 3.53}, "formation_energy_with_fermi_level_in_mid_gap_eV": 2.01, "growth_for_these_energies": {"favours_the_defect": "most", "chemical_potentials_from_elements_at_0_K_eV": {"N": -1.22, "Se": 0.0}, "in_equilibrium_with": ["the phases into which the crystal would decompose, in its place", "elemental Se", "solid SiSe₂ (structure by analogy)", "solid Si₃N₄ from the Materials Project"]}, "unpaired_electrons": {"0": 1, "-1": 0}, "capture_of_a_carrier": {"charge_before": 0, "captures": "electron", "zero_phonon_line_eV": 2.01, "relaxation_energy_eV": 0.42, "mean_phonon_energy_meV": 46, "huang_rhys_factor": 9.1, "classical_barrier_to_nonradiative_capture_eV": 1.5, "emission_peak_if_radiative_eV": 1.59, "emission_width_at_300_K_eV": 0.39}}, "ground_state": {"method": "r²SCAN+rVV10", "program": "our DFT code", "energy_above_hull_meV_per_atom": 16, "magnetic_order": "none"}, "notes_on_the_results": {"notes": ["Aligned by the mean electrostatic potential, HSE06's valence-band top lies 0.42 eV below r²SCAN+rVV10's, and its conduction-band bottom 0.21 eV above r²SCAN+rVV10's, whose gap is 2.41 eV with the supercell's settings. Unless it is said below, a deep level stays put while those edges move, so its depth changes by that edge's shift.", "At the level (0/−1) the hole is localised on a pair of S that were 3.55 Å apart. Its energy is taken from the orbital that it empties, in the distorted cell with that orbital filled, since r²SCAN would spread it out, and moves with the valence-band top from r²SCAN to HSE06. It isn't known whether the defect can turn positive, since no starting structure put a second hole into the first one's distortion.", "At a charge of −1, it has 2 Si at 1.65 Å, where Se had 2 Si at 2.29 Å, and lies 0.7 Å off the site. At a charge of 0 the defect has the localised hole. It is shared by two S, which close from 3.55 to 3.09 Å and hold 35% of its orbital each.", "These energies put the crystal 16 meV per atom above its competing phases of other formulas, which is within the functional's error, so it is taken as level with them, which narrows the chemical potentials' range or fixes them.", "At a charge of 0 the defect can capture an electron from the conduction-band bottom, which frees 2.01 eV. The atoms then move, by 2.7 amu^½ Å in mass-weighted distance, and give 0.42 eV to phonons, so the emission peaks at 1.59 eV. Of that relaxation, 0.08 eV is the correction for the cell's size, mostly for the ions' polarisation beyond it. The motion and its forces are only those within the cell. By the forces that set off that motion, the phonons' mean energy is 46 meV, and so the Huang–Rhys factor is 9.1. That makes the band 0.33 eV wide at half its height in the cold, and 0.39 eV at 300 K. The two states' parabolas cross 1.5 eV up, which is the classical barrier to capture without light. Any error in HSE06's gap passes into these energies. Stiff modes rule the phonons' mean energy, so the Huang–Rhys factor is a lower bound. In our tests in GaN, this method's emission peaks were 0.15 to 0.9 eV too low.", "Only the nearest neighbours are listed, so longer bonds may be left out. HSE06 often makes so wide a gap too narrow, by a few tenths of an eV or, in the widest, by over 2 eV, so levels may lie further from one edge or both than is given, and one just inside the true gap may be missed. The edges' error also passes into the formation energies of charged states, and of those with a shallow or localised carrier."]}, "run_times": {"this_property": ["Our DFT code, r²SCAN single point, 2 runs (6 atoms): 6 s (64 k-points) and 10 s (288 k-points) on 4 vCPUs (AMD EPYC).", "Our DFT code, r²SCAN single point with band energies, 2 runs (6 atoms, 64 k-points): 6 s (bands at 11 k-points) and 10 s (bands at 95 k-points) on 4 vCPUs (AMD EPYC).", "Our DFT code, HSE06 single point with band energies (6 atoms, 64 k-points, bands at 2 k-points): 22 s on 16 vCPUs (Intel Xeon).", "Our DFT code, r²SCAN single point with band energies (6 atoms, 128 k-points, bands at 4 k-points): 6 s on 4 vCPUs (Intel Xeon).", "Our DFT code, r²SCAN DFPT Γ-point phonons, permittivity and Born charges with their ground state (6 atoms, 96 k-points, 324-point k-mesh for the density and further k-points of its own for the field's response): 41 s on 16 vCPUs (Intel Xeon).", "pydefect, finite-size charge corrections, 17 runs: 2 to 4 s each on 4 vCPUs (AMD EPYC), summing to 38 s.", "Its runs, timed or not, include those on the perfect crystal, and any on an element, but not those behind its hull of competing phases."]}}